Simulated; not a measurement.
{"material": "amorphous Si₄₀Ge₂₈Se₁₉Te₁₃", "family": "selector and phase-change alloys", "design": {"base": "Si", "second": "Se", "second_percent": 19, "third": "Te", "third_percent": 13, "fourth": "Ge", "fourth_percent": 28}, "nominal_atomic_percent": {"Ge": 28.0, "Se": 19.0, "Si": 40.0, "Te": 13.0}, "method": "One cell of this glass, which learned potentials quenched from the melt and DFT then relaxed. One cell's values scatter about the glass's. The melts were cooled under a load, which was chosen to bring six trial glasses near their measured densities. So fast a quench leaves more disorder than a real glass has, and the composition may really crystallise or unmix. VASP then calculated the cells in r²SCAN+rVV10 at one k-point, without spin. A cell counts as relaxed if no force is over 0.15 eV/Å. A learned potential proposes how the ions follow a strain or a field, and directions in which it slides are pinned. That can leave one cell's modulus a fifth too high. The moduli are Voigt's averages, an upper bound. Neighbours are counted within 0.4 Å of the sum of their covalent radii but not across four-membered rings, and their means are over the atoms. The mean bond length averages each kind of bond's median. The formation energy is from the elements' crystals and molecules, whose runs had their own cutoff and k-meshes, with no correction. The electrons' responses are plain r²SCAN's. The spectrum is of independent electrons on a finer mesh, with the empty bands raised by HSE06's shift. Tauc's line is fitted where α is 100,000 to 400,000 per cm. The index is at 1550 nm, from that spectrum alone. The index leaves out the defects' absorption, below the Tauc gap or under 0.25 eV in r²SCAN. A nearly gapless cell's index can be a fifth from the others'.", "check_against_measurements": {"summary": "Against measurements on chalcogenide films and glasses, this method's mean error, and its root-mean-square error in a change, were: density 3% low and 4% (32 cases, and 1 with no value); Young's modulus 14% low and 20% (32 cases); index 7% high and 11% (18 cases); dielectric constant κ 4% high and 24% (8 cases, and 2 with no value); Tauc gap 22% low and 29% (27 cases). Over amorphous materials of all sorts, they were 1% high and 2% for 50 bond lengths, and 1% high and 13% for 53 coordination numbers. Between like materials the Tauc gap did no better than predicting no change. There were too few cases to judge dielectric constant κ. No formation energy or thermal conductivity was compared.", "properties": {"density": {"bar": "met", "least_change_taken_as_resolved": "10%"}, "Young's modulus": {"bar": "missed, with an error in a change of 20%, against a bar of 13% and 44% for predicting no change", "least_change_taken_as_resolved": "22%"}, "refractive index": {"bar": "missed, with an error in a change of 11%, against a bar of 3.5% and 22% for predicting no change", "least_change_taken_as_resolved": "13%"}, "mean bond length": {"bar": "missed, with an error in a change of 2.7% among films, against a bar of 2% and 22% for predicting no change", "least_change_taken_as_resolved": "4%"}, "mean coordination number": {"bar": "missed, with an error in a change of 13% (15% among films), against a bar of 10% and 69% for predicting no change", "least_change_taken_as_resolved": "17%"}}, "failed": {"Tauc gap, between like materials": "an error in a change of 29%, against a bar of 9% and 24% for predicting no change"}}, "atoms_in_the_cell": {"Ge": 28, "Se": 19, "Si": 40, "Te": 13}, "density_g_per_cm3": 4.147, "youngs_modulus_gpa": 56.965, "mean_coordination": 3.38, "mean_bond_length_angstrom": 2.432, "formation_energy_ev_per_atom": 0.013, "bulk_modulus_gpa": 36.4, "shear_modulus_gpa": 22.985, "failures": [], "structure_from_the_learned_potential": {"cubic_cell_side_angstrom": 13.66, "positions_angstrom": {"Ge": [[8.159, 9.696, 1.703], [13.235, 9.753, 13.285], [5.187, 2.776, 12.98], [4.047, 11.576, 3.559], [6.691, 4.347, 9.634], [12.783, 1.333, 5.983], [4.536, 0.45, 12.389], [5.886, 12.053, 13.095], [8.787, 6.55, 4.397], [6.063, 2.849, 7.711], [7.963, 12.199, 4.348], [11.501, 13.567, 10.417], [6.59, 12.891, 6.308], [0.064, 0.452, 2.958], [2.681, 12.537, 7.08], [1.477, 11.341, 10.642], [4.038, 2.637, 9.163], [9.878, 5.61, 0.754], [11.335, 7.325, 1.851], [4.322, 13.388, 5.418], [6.873, 6.283, 2.686], [10.59, 1.441, 0.727], [11.46, 0.407, 4.17], [13.441, 0.926, 9.268], [10.022, 0.395, 8.393], [4.764, 7.201, 3.494], [5.117, 9.473, 4.361], [8.946, 8.856, 5.217]], "Se": [[12.343, 6.579, 5.665], [6.853, 2.809, 4.057], [12.091, 3.446, 1.27], [10.908, 6.552, 8.623], [0.054, 12.017, 4.329], [10.148, 8.666, 11.993], [1.159, 1.506, 11.178], [7.411, 6.784, 10.14], [2.115, 9.036, 10.342], [5.81, 10.276, 11.459], [13.602, 3.239, 4.75], [12.814, 5.843, 11.755], [9.991, 2.315, 4.144], [3.444, 1.957, 5.068], [8.863, 3.543, 10.251], [7.716, 13.412, 2.249], [9.731, 11.926, 12.823], [9.58, 10.408, 8.688], [2.162, 5.662, 5.079]], "Si": [[12.709, 11.416, 10.197], [12.859, 11.498, 7.843], [1.636, 11.008, 13.024], [4.446, 5.757, 5.429], [12.682, 7.288, 9.971], [11.682, 3.704, 3.517], [11.104, 5.995, 3.841], [3.261, 12.403, 9.382], [6.342, 3.982, 2.161], [7.358, 9.947, 3.896], [5.182, 3.436, 5.521], [3.192, 0.806, 10.388], [6.117, 10.774, 7.511], [12.221, 9.283, 11.156], [2.328, 10.304, 6.35], [9.565, 5.746, 10.283], [10.501, 9.57, 2.158], [7.955, 11.821, 0.59], [12.926, 8.724, 5.094], [10.292, 12.11, 4.97], [7.561, 0.857, 7.884], [0.957, 7.836, 8.746], [0.898, 8.747, 3.337], [10.621, 11.97, 7.278], [0.486, 13.433, 7.244], [13.534, 8.056, 1.308], [5.497, 11.625, 9.639], [11.422, 11.043, 0.563], [10.951, 9.931, 4.423], [4.436, 9.345, 6.652], [8.004, 9.344, 7.366], [2.865, 6.328, 8.771], [4.753, 4.041, 10.975], [10.62, 6.387, 12.24], [1.905, 10.712, 4.077], [4.707, 7.098, 7.38], [7.073, 7.208, 7.868], [0.289, 9.467, 7.099], [4.289, 11.572, 1.182], [2.372, 6.911, 3.148]], "Te": [[8.119, 5.284, 6.56], [2.508, 13.282, 0.454], [11.569, 2.559, 7.953], [12.65, 13.237, 0.663], [7.546, 7.448, 0.446], [11.352, 2.041, 11.9], [3.942, 3.584, 1.46], [3.546, 6.219, 11.25], [3.282, 9.388, 0.438], [6.918, 0.026, 10.207], [7.637, 3.253, 0.126], [1.39, 6.037, 0.997], [2.115, 4.016, 8.061]]}}, "structure_relaxed_by_dft": {"cubic_cell_side_angstrom": 13.625, "positions_angstrom": {"Ge": [[8.099, 9.617, 1.682], [13.263, 9.762, 13.279], [5.252, 2.84, 12.795], [4.075, 11.541, 3.618], [6.565, 4.627, 9.173], [12.714, 1.292, 5.978], [4.629, 0.489, 12.24], [5.829, 12.034, 13.097], [8.784, 6.474, 4.329], [6.006, 2.718, 7.7], [7.944, 12.116, 4.33], [11.357, 13.565, 10.425], [6.575, 12.767, 6.313], [0.047, 0.589, 2.847], [2.656, 12.515, 7.074], [1.447, 11.357, 10.641], [3.948, 2.618, 9.115], [9.806, 5.57, 0.721], [11.313, 7.291, 1.796], [4.322, 13.346, 5.435], [6.87, 6.212, 2.666], [10.55, 1.436, 0.774], [11.419, 0.394, 4.118], [13.318, 0.958, 9.312], [9.949, 0.417, 8.331], [4.77, 7.12, 3.513], [5.097, 9.391, 4.381], [8.926, 8.76, 5.227]], "Se": [[12.436, 6.525, 5.567], [6.833, 2.73, 4.019], [12.177, 3.359, 1.285], [10.907, 6.695, 8.596], [0.187, 12.171, 4.356], [10.261, 8.687, 12.146], [1.099, 1.427, 11.232], [7.604, 7.4, 10.334], [2.124, 9.044, 10.36], [5.642, 10.211, 11.507], [13.6, 3.199, 4.787], [12.815, 5.803, 11.711], [9.975, 2.34, 4.165], [3.418, 1.91, 4.946], [8.711, 3.866, 9.956], [7.766, 13.367, 2.235], [9.677, 11.865, 12.751], [9.657, 10.257, 8.591], [2.179, 5.676, 5.151]], "Si": [[12.626, 11.416, 10.19], [12.805, 11.513, 7.838], [1.665, 11.081, 13.034], [4.482, 5.683, 5.471], [12.667, 7.287, 9.962], [11.706, 3.68, 3.505], [11.114, 5.972, 3.788], [3.26, 12.339, 9.361], [6.345, 3.916, 2.13], [7.335, 9.858, 3.902], [5.178, 3.339, 5.505], [3.133, 0.783, 10.347], [6.144, 10.643, 7.513], [12.267, 9.278, 11.164], [2.299, 10.276, 6.334], [9.438, 6.008, 10.252], [10.454, 9.506, 2.141], [7.926, 11.755, 0.593], [12.9, 8.72, 5.063], [10.265, 12.044, 4.945], [7.481, 0.773, 7.9], [0.964, 7.863, 8.757], [0.905, 8.756, 3.313], [10.56, 11.946, 7.244], [0.486, 13.458, 7.306], [13.528, 8.015, 1.294], [5.479, 11.514, 9.631], [11.36, 10.979, 0.54], [10.902, 9.869, 4.401], [4.393, 9.271, 6.666], [7.985, 9.12, 7.404], [2.814, 6.281, 8.726], [4.849, 4.112, 10.775], [10.627, 6.363, 12.209], [1.905, 10.711, 4.05], [4.701, 7.037, 7.417], [6.999, 6.932, 8.102], [0.251, 9.468, 7.096], [4.261, 11.586, 1.254], [2.383, 6.906, 3.197]], "Te": [[8.221, 5.232, 6.503], [2.533, 13.322, 0.486], [11.48, 2.603, 7.923], [12.577, 13.189, 0.589], [7.518, 7.365, 0.401], [11.141, 2.1, 11.851], [3.964, 3.489, 1.365], [3.385, 6.091, 11.235], [3.264, 9.39, 0.509], [6.97, 13.535, 10.258], [7.679, 3.26, 0.073], [1.423, 5.992, 1.041], [2.006, 3.954, 8.017]]}}, "run_times": ["melt and quench on a learned NEP in LAMMPS, and an anneal on PET-MAD-S 1.6, 6 runs (100 atoms): 1,422 to 1,486 s each on 4 vCPUs (AMD EPYC).", "r²SCAN+rVV10 relaxation in VASP, 6 runs (100 atoms): 368 to 900 s each on 16 vCPUs (AMD EPYC, Intel Xeon).", "r²SCAN response to a field in VASP, 3 runs (100 atoms): 1,735 to 2,251 s each on 16 vCPUs (AMD EPYC, Intel Xeon).", "r²SCAN+rVV10 force constants in VASP, 3 runs (100 atoms): 633 to 1,110 s each on 16 vCPUs (AMD EPYC).", "r²SCAN+rVV10 elastic constants in VASP, 6 runs (100 atoms): 545 to 861 s each on 16 vCPUs (AMD EPYC, Intel Xeon).", "HSE06 levels in VASP, 4 runs (100 atoms): 94 to 153 s each on 16 vCPUs (AMD EPYC, Intel Xeon).", "r²SCAN optical spectrum in VASP, 4 runs (100 atoms): 311 to 967 s each on 16 vCPUs (AMD EPYC, Intel Xeon).", "r²SCAN response to a field in VASP, with no result: 55 s on 16 vCPUs (Intel Xeon)."]}